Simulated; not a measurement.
{"formula": "Tm2Te4O11", "space_group": "C2/c", "property": "band gap", "method": {"name": "HSE06, without phonons or spin–orbit coupling, but for the values that name the coupling", "program": "our DFT code", "known_error": "In our tests on crystals other than halides to which it gave 4 to 6 eV, HSE06 missed 14 measured band gaps by 0.4 eV on average, nearly always too narrow, and 28 edges of absorption by as much, either way."}, "notes": ["HSE06's band edges were sought on its k-mesh, at points where the ground state's bands lie at or near their edges, and where its own levels pointed to a narrower gap. So a place that symmetry doesn't fix is usually taken from those bands, and is only rough.", "Real 4f levels can lie within the gap, and absorb light below it.", "Coordinates of k are in the reciprocal axes of the conventional cell.", "The remaining notes are on the crystal's structure and ground state.", "Tm is calculated as trivalent, with its 4f electrons held in the core, so their moment and levels are left out. Its PAW file is pslibrary's, regenerated with an added f projector that was set by agreement with VASP.", "Tm's empty 4f level may really lie below the conduction band, and narrow the gap.", "The ground state's values with spin–orbit coupling are our DFT code's without it, plus the changes that VASP finds in r²SCAN, since our DFT code can't add it with our PAW files that hold 4f electrons in the core."], "values": {"band_gap_eV": 4.62, "gap_type": "indirect", "valence_top_at": "Γ", "conduction_bottom_at": "near k = (1, 0.4, 0)", "least_direct_gap_eV": 4.7, "least_direct_gap_at": "near k = (1, 0.4, 0)", "band_gap_with_spin_orbit_eV": 4.59, "least_direct_gap_with_spin_orbit_eV": 4.67}, "structure": {"cell": {"a": 12.281, "b": 5.074, "c": 16.025, "beta": 105.75}, "sites": [["Tm", "8f", 0.1188, 0.2491, 0.0361], ["Te", "8f", 0.1217, 0.2193, 0.6974], ["Te", "8f", 0.1278, 0.2187, 0.3751], ["O", "4e", 0, 0.6511, 0.25], ["O", "8f", 0.0234, 0.0777, 0.5937], ["O", "8f", 0.0698, 0.3944, 0.4563], ["O", "8f", 0.1467, 0.4419, 0.1653], ["O", "8f", 0.208, 0.0479, 0.9477], ["O", "8f", 0.246, 0.0618, 0.6254]], "relaxed_in": "r²SCAN", "starting_structure": "a measured one from the Crystallography Open Database"}, "ground_state": {"method": "r²SCAN", "program": "our DFT code", "energy_above_hull_meV_per_atom": 0, "band_gap_eV": 3.8, "band_gap_with_spin_orbit_eV": 3.77, "magnetic_order_without_4f_moments": "none"}, "notes_on_the_results": {"notes": ["The gap with spin–orbit coupling is HSE06's, less the 0.03 eV that the coupling takes from the gap in VASP's r²SCAN on this structure. That is only an estimate. The least direct gap with it is estimated in the same way. The coupling can't be added in our DFT code, since our PAW files with 4f electrons in the core are only scalar-relativistic."]}, "run_times": {"this_property": ["Our DFT code, HSE06 single point with band energies (34 atoms, 15 k-points, bands at 12 k-points): 9.4 min on 16 vCPUs (AMD EPYC)."]}}